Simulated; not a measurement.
{"formula": "ScVO2(SeO3)2", "space_group": "P2_1/c", "property": "band gap", "method": {"name": "HSE06, without phonons or spin–orbit coupling, but for the values that name the coupling", "program": "dft"}, "notes": ["Coordinates of k are in the reciprocal axes of the conventional cell."], "values": {"band_gap_eV": 4.14, "gap_type": "direct", "valence_top_at": "zone-boundary point k = (0.5, 0, 0)", "conduction_bottom_at": "zone-boundary point k = (0.5, 0, 0)", "least_direct_gap_eV": 4.14, "band_gap_with_spin_orbit_eV": 4.14}, "structure": {"cell": {"a": 9.005, "b": 5.138, "c": 15.037, "beta": 110.46}, "sites": [["Sc", "4e", 0.1927, 0.1954, 0.1105], ["V", "4e", 0.3715, 0.6472, 0.0162], ["Se", "4e", 0.06, 0.1942, 0.3697], ["Se", "4e", 0.3939, 0.7092, 0.8045], ["O", "4e", 0.0023, 0.5219, 0.5997], ["O", "4e", 0.1072, 0.5123, 0.1645], ["O", "4e", 0.1593, 0.0801, 0.4841], ["O", "4e", 0.2959, 0.7268, 0.8839], ["O", "4e", 0.3001, 0.6107, 0.5609], ["O", "4e", 0.3193, 0.0662, 0.2475], ["O", "4e", 0.4167, 0.0972, 0.6266], ["O", "4e", 0.4403, 0.2122, 0.4597]], "relaxed_in": "r²SCAN", "starting_structure": "a measured one from the Crystallography Open Database"}, "ground_state": {"method": "r²SCAN", "program": "dft", "energy_above_hull_meV_per_atom": 0, "band_gap_eV": 3.03, "magnetic_order": "none"}, "notes_on_the_results": {"notes": ["The valence bands are as high at Γ, to within 0.01 eV.", "Spin–orbit coupling doesn't change the gap in r²SCAN on this structure, and so is taken not to change HSE06's.", "The remaining notes are on the crystal's structure and ground state.", "Another structure of this formula, a measured one (COD 4336279) in space group P2_1/c too but with its atoms arranged differently, lies 7 meV per atom above the crystal."], "on_the_method": {"known_error": "In our tests on 35 oxides of early transition metals to which it gave over 4 eV, HSE06's gap was always wider than the measured one, mostly an edge of absorption, by 1.0 eV on average."}}, "run_times": {"this_property": ["HSE06 single point with band energies (48 atoms, 8 k-points, bands at 6 k-points): 61 s on 16 vCPUs (AMD EPYC).", "r²SCAN+SOC single point with band energies (48 atoms, 18 k-points, with a search for the band edges over many further k-points): 57 s on 16 vCPUs (AMD EPYC).", "Together these used 31 vCPU-minutes.", "Of these, the runs added for a study of the band edges with spin–orbit coupling (methods run: r²SCAN+SOC) used 15 vCPU-minutes.", "A calculation may also rest on runs that weren't added for it."]}}